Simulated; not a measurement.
{"formula": "YCu3Fe4O12", "space_group": "Im-3", "property": "dielectric response", "method": {"name": "r²SCAN+U (U = 2.5 eV on Fe) finite displacements for the vibrations and the Born charges, by forces and Berry phases, and PBEsol+U (U = 3.5 eV on Fe) perturbation theory for the electronic permittivity, at 0 K, in its magnetic order", "program": "dft", "known_error": "In our tests on magnetic insulators, nearly all with a U, PBEsol's electronic permittivity on its own structures was typically 17% above the measured one (17 crystals, whose mean errors ran from 5 to 40%), and in CrN, where it stood in as it does here, both permittivities were about 35% above those of one measured film."}, "notes": ["The indices and the reflectance, at normal incidence, hold well below the gap and above the vibrations, and the polarisability is by Clausius and Mossotti's relation.", "Tensors have x along a and y in the plane of a and b, and a Born tensor is that of the atom at its site's listed position, with a row for each direction of the field.", "The listed frequencies are harmonic, at Γ and transverse, with each degenerate set given once. Stability away from Γ wasn't calculated.", "The remaining notes are on the crystal's structure and ground state.", "The measured crystal that matches it was made under high pressure, and may be only metastable at normal pressure.", "r²SCAN binds monovalent Cu in oxides too weakly against divalent Cu and the metal, by about 0.1 eV for each Cu atom in our test against measurement. So it makes Cu₂O unstable against CuO and Cu, though the real one is stable.", "In our tests on oxides, the gap in r²SCAN with a U missed measured ones by 0.5 eV on average, and was about as often too wide as too narrow.", "r²SCAN+U can choose the wrong magnetic order, or give one to a crystal that really has none."], "caution": "Some of these results are doubtful; see the notes after them.", "values": {"static_permittivity": 36.5, "electronic_permittivity": 15.1, "ionic_permittivity": 21.4, "refractive_index": 3.89, "principal_refractive_indices": [3.89, 3.89, 3.89], "birefringence": 0.0, "reflectance_below_the_gap": 0.349, "electronic_polarisability_Å3_per_formula_unit": 39.3, "static_permittivity_tensor": [[36.5, 0, 0], [0, 36.5, 0], [0, 0, 36.5]], "electronic_permittivity_tensor": [[15.1, 0, 0], [0, 15.1, 0], [0, 0, 15.1]], "born_charges_e": [{"site": "Y", "mean": 4.22}, {"site": "Cu", "mean": 2.01, "tensor": [[3.33, 0, 0], [0, 1.22, 0], [0, 0, 1.47]]}, {"site": "Fe", "mean": 4.54, "tensor": [[4.54, -0.83, 0.28], [0.28, 4.54, -0.83], [-0.83, 0.28, 4.54]]}, {"site": "O", "mean": -2.37, "tensor": [[-3.07, 0, 0], [0, -1.73, 0.62], [0, 0.9, -2.3]]}], "infrared_active_frequencies_cm-1": [76, 152, 178, 234, 277, 313, 334, 420, 498, 590, 609], "permittivity_that_each_adds": [10.3, 0.59, 0.18, 1.15, 3.84, 0.12, 0.44, 0.71, 3.96, 0.11, 0.02], "other_optical_frequencies_cm-1": [164, 208, 224, 337, 441, 457, 483, 495, 518, 568, 594, 603], "highest_polar_longitudinal_frequency_cm-1": 611}, "structure": {"cell": {"a": 7.366}, "sites": [["Y", "2a", 0, 0, 0], ["Cu", "6b", 0, 0.5, 0.5], ["Fe", "8c", 0.25, 0.25, 0.25], ["O", "24g", 0, 0.1648, 0.3085]], "relaxed_in": "r²SCAN+U (U = 2.5 eV on Fe)", "starting_structure": "a measured one from the Crystallography Open Database"}, "ground_state": {"method": "r²SCAN+U", "program": "dft", "energy_above_hull_meV_per_atom": 24, "magnetic_order": "antiferromagnetic"}, "notes_on_the_results": {"notes": ["Perturbation theory here doesn't take r²SCAN with spin, so the electronic permittivity is PBEsol+U's, on the same structure. HSE06 gave no electronic permittivity. The response to a field didn't converge with the k-points of our usual mesh, and no finer one was run. So PBEsol stood in for HSE06, with a U of 3.5 eV on Fe. In our tests PBEsol+U's value was 8 to 34% above HSE06's in seven magnets, and 81% in one with a narrow gap, so it doesn't compare well with another crystal's in HSE06.", "Of the 21.4 that the ions add to the mean permittivity, 10.3 comes from the vibration at 76 cm⁻¹ (kinetic energy 65% Y, 15% Fe and 10% O), 3.96 from that at 498 cm⁻¹ (86% O) and 3.84 from that at 277 cm⁻¹ (53% O and 40% Fe). The polar vibrations' mean frequency, weighted by what each adds and taken over inverse squares, is 106 cm⁻¹.", "The lowest optical vibration's kinetic energy is 65% Y, 15% Fe and 10% O, and the highest one's 88% O and 11% Cu.", "With so narrow a gap the electronic permittivity can be far off.", "Whether it has a gap depends on its magnetic state, since it is a metal in at least one other that was tried.", "The structure's symmetry forbids piezoelectricity.", "For comparison, the crystal was relaxed again and calculated wholly in PBEsol, with a U of 3.5 eV on Fe. Its volume there is 0.8% smaller. That gives a mean electronic permittivity of 15.86 and a static one of 39.2, with the lowest vibration at 75 cm⁻¹. That relaxation, and any run in PBEsol with phonons or Berry phases, count in this record's times, but not in its values."]}, "run_times": {"this_property": ["r²SCAN+U finite-difference Γ-point phonons with their ground state (40 atoms, 54 k-points, spin-polarised): 19 min on 16 vCPUs (AMD EPYC).", "r²SCAN+U single point with Berry-phase polarisation, 9 runs (40 atoms, 5×5×5 k-mesh, spin-polarised): 2.8 to 10 min each on 16 vCPUs (AMD EPYC), summing to 69 min.", "HSE06 single point (40 atoms, 3×3×3 k-mesh, spin-polarised): 80 s on 16 vCPUs (AMD EPYC).", "HSE06 DFPT permittivity and Born charges with their ground state (40 atoms, 3×3×3 k-mesh, spin-polarised): 28 min on 32 vCPUs (AMD EPYC).", "PBEsol+U single point (40 atoms, 3×3×3 k-mesh, spin-polarised): 16 s on 4 vCPUs (AMD EPYC).", "PBEsol+U single point, 3 runs (40 atoms, spin-polarised): from 12 s (5×5×5 k-mesh) to 18 s (128 k-points) on 16 vCPUs (AMD EPYC), summing to 45 s.", "PBEsol+U single point with band energies, 4 runs (40 atoms, 5×5×5 k-mesh, spin-polarised): from 14 s (bands at 9 k-points) to 28 s (bands at 37 k-points) on 16 vCPUs (AMD EPYC), summing to 87 s.", "PBEsol+U DFPT permittivity and Born charges with their ground state (40 atoms, 5×5×5 k-mesh, 8×8×8 k-mesh for the field's response in a reduced basis, spin-polarised): 6.2 min on 32 vCPUs (AMD EPYC).", "PBEsol+U relaxation (40 atoms, 54 k-points, spin-polarised, 6 steps): 18 s on 16 vCPUs (AMD EPYC).", "PBEsol+U DFPT Γ-point phonons, permittivity and Born charges with their ground state (40 atoms, 5×5×5 k-mesh, 8×8×8 k-mesh for the field's response in a reduced basis, spin-polarised): 45 min on 32 vCPUs (Intel Xeon).", "Together these used 67 vCPU-hours."]}}